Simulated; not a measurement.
{"formula": "CaLa2MgRu", "space_group": "P4/mmm", "property": "Bader charges", "method": {"name": "r²SCAN, with Bader's analysis of the density", "program": "our DFT code", "known_error": "In our tests on over 100 crystals, our DFT code's and VASP's mean charges of an element differed by 0.01 e in the median, and by about 0.3 e at most, in perchlorates, where our DFT code's match a calculation with all the electrons."}, "notes": ["A Bader charge is not an oxidation state: in a salt it's usually smaller, and in an alloy it also counts how the atoms share the space.", "Our own script averages the atoms' charges, and gives any maximum of the density on a bond between two like atoms of a non-metal or metalloid to those atoms.", "Electrons between the atoms, as in an electride, count as an atom's unless the density has a maximum there."], "structure": {"cell": {"a": 5.403, "c": 5.531}, "sites": [["Ca", "1a", 0, 0, 0], ["La", "2e", 0, 0.5, 0.5], ["Mg", "1c", 0.5, 0.5, 0], ["Ru", "1d", 0.5, 0.5, 0.5]], "relaxed_in": "r²SCAN", "starting_structure": "a calculated one from the Alexandria database"}, "values": {"mean_charges_e": {"Ca": 0.84, "La": 0.72, "Mg": 0.88, "Ru": -2.97}, "mean_basin_volumes_Å3": {"Ca": 26.0, "La": 32.8, "Mg": 18.5, "Ru": 48.6}, "electrons_outside_the_atoms_per_formula_unit": 0.2}, "ground_state": {"method": "r²SCAN", "program": "our DFT code", "energy_above_hull_meV_per_atom": 85, "magnetic_order": "none"}, "notes_on_the_results": {"notes": ["The density has maxima away from the nuclei, whose 0.20 electrons per formula unit belong to no atom."]}, "run_times": {"this_property": ["Our DFT code, r²SCAN single point with Bader charges (5 atoms, 588 k-points): 16 s on 4 vCPUs (AMD EPYC)."]}}